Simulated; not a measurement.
{"material": "amorphous SiO₂/largely crystalline HfO₂ with an oxide layer of 75% Mg and 25% Ge", "family": "dipole layers between amorphous silica and largely crystalline hafnia", "design": {"dopant": "Ge", "codopant": "Mg", "share": 75}, "added_cations_1e14_per_cm2": {"Ge": 1.81, "Mg": 5.44}, "method": "Learned potentials made this structure. NEP89 quenched the two films, and PET-MAD relaxed them, and then, with every mass set to 25 u, melted the middle of the stack at 5000 K, held it at 3200 K for 4.5 ps, cooled it to 1400 K in 9 ps and then to 100 K, and relaxed it. r²SCAN at 500 eV (PAW, Γ point, dipole correction) then relaxed it for up to 12 steps, towards 0.12 eV/Å. Atoms tagged 0 stayed where the potentials put them, and those tagged 2 moved as one body. The undoped stacks' and crystalline oxides' values were calculated beforehand in the DFT code, with the same PAW files. A threshold shift is the vacuum step of a blank, which is the same stack with a layer of HfO₂, less this stack's.", "check_against_measurements": "This method missed its check: for six elements, differences between mean shifts were 0.32 V off, where 0.25 was allowed and predicting no change gives 0.44. That supports a large change's direction, and not its size. The other quantities are unchecked. No measured shift was compared for Ge.", "limits": "There is no silicon channel, gate metal or fixed charge, and the layer was put at the interface by hand. The potentials have no explicit long-range electrostatics. PET-MAD's energies favour large dipoles more than r²SCAN's do, so it probably exaggerates differences between layers. The slab's free faces can set its gap. The melt's height is fixed by an assumed volume for each oxide, which the added thickness mostly repeats.", "note": "This is one small glass. Its step scatters from glass to glass by 0.6 to 1.2 V, depending on the layer, so only the mean of many is a prediction. A state's shares are as the DFT code divides it among the atoms, and another division would give other shares.", "zero_of_the_shifts": "The blank only adds HfO₂ to HfO₂, which should shift nothing, yet its vacuum step lies 0.26 ± 0.05 V from that of the stack with no layer, for an unknown cause. So the zero of these shifts is unsure by about that much, and those from the blank were mostly more negative than the measured ones.", "threshold_shift_of_all_cells_V": {"mean": -0.305, "standard_error": 0.086, "cells": 127, "mean_from_the_stack_with_no_layer": -0.042}, "r2SCAN": {"vacuum_step_hafnia_less_silica_eV": -1.558, "slab_gap_eV": 3.978, "highest_filled_state_shares": {"O": 0.95, "Si": 0.03, "Hf": 0.0, "Mg": 0.02, "Ge": 0.0}, "lowest_empty_state_shares": {"O": 0.42, "Si": 0.0, "Hf": 0.56, "Mg": 0.0, "Ge": 0.02}, "threshold_shift_V": -0.232, "largest_force_left_eV_per_angstrom": 0.054, "dopants": {"Ge": {"effective_coordination_number": 3.99, "oxygen_bond_angstrom": 1.763, "share_of_its_oxygens_on_Si": 0.25, "share_of_its_oxygens_on_Hf": 0.75}, "Mg": {"effective_coordination_number": 4.37, "oxygen_bond_angstrom": 2.014, "share_of_its_oxygens_on_Si": 0.55, "share_of_its_oxygens_on_Hf": 0.55}}, "Si_O_Si_bridges": 41, "oxygens_on_one_Si": 14, "O_O_bonds": 0}, "structure_from_the_learned_potentials": {"cell_angstrom": [10.5, 10.5, 28.0], "elements": "O O Si O Si O Si O O O O Si O Si O O Si O O O O O O Si O O O O Si O O O Si Si Si O O Si O O Si O Si O O Si Si O O Si O Si Si O Si Si O O O O O O O O O O O Si O O Si Si Hf O O Hf O Hf Hf O O O O O O Hf O Hf O O O O O Hf Hf O Hf Hf O O Hf Hf O O Hf Hf Hf O O Hf O Hf O O O O O O Hf Hf O O O Hf O Hf O O O O O O O O O O O O Hf O O O Hf Hf Mg O O O Mg Mg O O Mg O O O Mg O O Ge Ge Mg", "tags": "111000110001001010101111110011110111101001001100010100001011100110110101222222112212222211212222122111211211212111222212121211211121111121121121111111111111111111", "positions_angstrom": [[9.321, 1.27, 12.566], [3.222, 5.548, 9.967], [0.6, 7.344, 11.225], [10.055, 2.446, 8.857], [4.059, 4.326, 5.907], [10.076, 6.903, 7.699], [3.009, 5.998, 11.49], [8.658, 9.343, 11.996], [9.13, 8.247, 5.82], [6.52, 6.773, 7.662], [8.006, 0.011, 5.752], [4.311, 8.726, 10.681], [5.602, 4.932, 5.841], [1.937, 6.441, 5.599], [1.053, 7.557, 9.684], [5.473, 0.71, 6.49], [5.846, 5.137, 16.538], [7.048, 4.171, 7.894], [7.135, 7.234, 12.19], [9.766, 10.467, 7.605], [9.017, 0.468, 10.09], [5.542, 8.136, 9.797], [3.407, 9.568, 9.603], [3.266, 0.667, 9.33], [6.852, 2.596, 10.241], [9.543, 6.928, 11.448], [3.003, 5.303, 5.061], [2.064, 6.485, 7.225], [8.374, 0.363, 11.544], [7.276, 4.56, 15.985], [2.042, 3.508, 9.166], [3.494, 5.229, 12.798], [3.913, 1.186, 6.334], [8.234, 7.943, 11.309], [6.53, 3.996, 9.454], [6.801, 0.616, 11.686], [1.351, 5.99, 11.774], [9.46, 9.825, 6.115], [4.892, 3.805, 9.393], [7.665, 1.368, 7.947], [1.809, 9.397, 5.857], [8.075, 8.008, 9.696], [6.841, 5.403, 6.839], [6.835, 9.361, 7.866], [0.945, 8.622, 12.15], [0.961, 2.473, 9.714], [6.793, 7.977, 8.721], [0.389, 10.054, 5.332], [3.007, 0.001, 5.624], [5.738, 1.787, 11.148], [3.948, 2.685, 5.615], [3.438, 4.312, 8.964], [1.074, 7.456, 8.06], [0.328, 6.162, 5.294], [9.141, 1.09, 8.622], [9.542, 6.713, 6.172], [1.433, 0.742, 12.54], [3.537, 4.511, 7.388], [4.559, 1.242, 10.127], [5.092, 2.494, 12.408], [7.122, 5.158, 10.337], [3.166, 1.264, 7.779], [1.465, 8.93, 7.42], [0.517, 2.892, 11.242], [3.455, 7.535, 11.379], [2.218, 7.992, 5.095], [0.454, 2.834, 13.87], [7.72, 4.156, 14.453], [8.254, 5.712, 6.059], [1.76, 1.069, 9.834], [6.946, 0.243, 6.996], [0.364, 1.957, 12.551], [9.83, 8.782, 22.501], [2.826, 2.284, 20.932], [8.075, 4.688, 22.928], [8.079, 0.874, 21.413], [9.824, 2.286, 20.93], [4.577, 0.874, 21.416], [2.965, 6.186, 15.119], [9.539, 2.377, 16.066], [2.826, 7.532, 20.916], [1.078, 9.926, 22.933], [8.189, 3.478, 19.016], [8.081, 9.93, 22.934], [9.828, 5.005, 21.113], [6.329, 8.783, 22.505], [6.327, 10.259, 21.124], [1.08, 6.12, 21.396], [0.205, 8.498, 17.032], [4.807, 1.167, 18.911], [4.575, 9.93, 22.939], [0.012, 0.406, 17.877], [9.833, 7.532, 20.913], [2.828, 3.538, 22.514], [6.327, 3.541, 22.509], [8.076, 2.244, 22.885], [1.37, 10.186, 16.494], [9.826, 3.539, 22.512], [9.829, 10.259, 21.118], [5.462, 4.418, 17.948], [4.467, 9.414, 14.019], [10.126, 7.062, 15.817], [4.579, 2.242, 22.889], [4.872, 0.376, 15.889], [6.393, 7.352, 18.781], [1.078, 0.873, 21.412], [0.845, 3.145, 16.194], [2.633, 6.866, 16.893], [1.078, 7.484, 22.872], [9.778, 9.343, 18.962], [1.078, 4.682, 22.93], [9.756, 4.975, 18.787], [1.864, 4.499, 15.181], [6.305, 9.009, 14.528], [6.328, 5.006, 21.108], [8.081, 7.49, 22.867], [6.323, 2.285, 20.929], [2.83, 5.003, 21.116], [2.46, 7.55, 18.775], [8.079, 6.123, 21.394], [9.96, 5.445, 16.886], [4.579, 4.687, 22.93], [8.005, 6.105, 19.294], [2.828, 8.781, 22.504], [8.204, 8.378, 18.088], [7.319, 8.932, 16.263], [1.074, 2.239, 22.886], [4.476, 6.847, 19.235], [8.027, 0.165, 15.913], [6.61, 4.994, 13.542], [6.33, 7.536, 20.915], [1.01, 6.771, 14.444], [6.959, 1.975, 17.394], [0.018, 10.15, 14.734], [4.661, 4.914, 15.439], [0.184, 3.26, 18.184], [4.582, 7.489, 22.867], [4.31, 7.48, 14.24], [6.211, 2.878, 18.891], [2.828, 10.257, 21.12], [1.007, 6.099, 19.258], [1.146, 8.923, 19.424], [4.578, 6.122, 21.395], [9.001, 1.892, 17.962], [6.519, 1.449, 15.613], [9.065, 4.808, 13.773], [8.364, 0.478, 19.307], [6.134, 6.72, 16.843], [9.08, 1.198, 14.606], [4.893, 4.08, 13.404], [8.323, 7.527, 15.204], [2.464, 9.552, 14.597], [6.455, 7.066, 13.978], [1.934, 1.555, 16.292], [4.586, 9.586, 12.061], [3.032, 9.599, 17.624], [0.593, 4.884, 13.55], [7.485, 2.557, 14.334], [5.807, 9.174, 17.835], [4.593, 10.461, 17.614], [1.132, 9.774, 13.431], [7.888, 5.388, 12.034]]}, "structure_after_r2SCAN": {"cell_angstrom": [10.5, 10.5, 28.0], "elements": "O O Si O Si O Si O O O O Si O Si O O Si O O O O O O Si O O O O Si O O O Si Si Si O O Si O O Si O Si O O Si Si O O Si O Si Si O Si Si O O O O O O O O O O O Si O O Si Si Hf O O Hf O Hf Hf O O O O O O Hf O Hf O O O O O Hf Hf O Hf Hf O O Hf Hf O O Hf Hf Hf O O Hf O Hf O O O O O O Hf Hf O O O Hf O Hf O O O O O O O O O O O O Hf O O O Hf Hf Mg O O O Mg Mg O O Mg O O O Mg O O Ge Ge Mg", "tags": "111000110001001010101111110011110111101001001100010100001011100110110101222222112212222211212222122111211211212111222212121211211121111121121121111111111111111111", "positions_angstrom": [[9.424, 1.138, 12.48], [3.324, 5.602, 9.877], [0.614, 7.247, 11.179], [10.055, 2.446, 8.857], [4.059, 4.326, 5.907], [10.076, 6.903, 7.699], [3.055, 5.98, 11.407], [8.704, 9.247, 11.973], [9.13, 8.247, 5.82], [6.52, 6.773, 7.662], [8.006, 0.011, 5.752], [4.308, 8.708, 10.649], [5.602, 4.932, 5.841], [1.937, 6.441, 5.599], [1.079, 7.542, 9.666], [5.473, 0.71, 6.49], [5.963, 4.954, 16.326], [7.048, 4.171, 7.894], [7.169, 7.136, 12.147], [9.766, 10.467, 7.605], [9.06, 0.393, 10.048], [5.532, 8.11, 9.775], [3.374, 9.533, 9.583], [3.274, 0.634, 9.308], [6.868, 2.572, 10.238], [9.558, 6.819, 11.374], [3.003, 5.303, 5.061], [2.064, 6.485, 7.225], [8.429, 0.258, 11.499], [7.394, 4.366, 15.803], [2.034, 3.554, 9.184], [3.568, 5.157, 12.672], [3.913, 1.186, 6.334], [8.26, 7.861, 11.283], [6.512, 3.959, 9.438], [6.863, 0.528, 11.61], [1.397, 5.885, 11.648], [9.46, 9.825, 6.115], [4.88, 3.723, 9.38], [7.665, 1.368, 7.947], [1.809, 9.397, 5.857], [8.083, 7.991, 9.68], [6.841, 5.403, 6.839], [6.835, 9.361, 7.866], [0.925, 8.515, 12.11], [0.976, 2.475, 9.692], [6.793, 7.977, 8.721], [0.389, 10.054, 5.332], [3.007, 0.001, 5.624], [5.777, 1.684, 11.1], [3.948, 2.685, 5.615], [3.454, 4.302, 8.95], [1.074, 7.456, 8.06], [0.328, 6.162, 5.294], [9.141, 1.09, 8.622], [9.542, 6.713, 6.172], [1.542, 0.63, 12.435], [3.537, 4.511, 7.388], [4.615, 1.158, 10.054], [5.092, 2.32, 12.377], [7.081, 5.143, 10.296], [3.166, 1.264, 7.779], [1.465, 8.93, 7.42], [0.573, 2.856, 11.244], [3.443, 7.534, 11.376], [2.218, 7.992, 5.095], [0.516, 2.644, 13.836], [7.82, 3.971, 14.263], [8.254, 5.712, 6.059], [1.776, 1.074, 9.802], [6.946, 0.243, 6.996], [0.453, 1.823, 12.482], [9.903, 8.541, 22.244], [2.899, 2.043, 20.676], [8.148, 4.447, 22.671], [8.151, 0.633, 21.156], [9.897, 2.046, 20.673], [4.65, 0.633, 21.159], [3.065, 6.011, 14.919], [9.627, 2.262, 15.95], [2.899, 7.291, 20.659], [1.151, 9.685, 22.676], [8.258, 3.269, 18.828], [8.154, 9.69, 22.677], [9.901, 4.764, 20.857], [6.401, 8.542, 22.248], [6.399, 10.018, 20.867], [1.152, 5.879, 21.139], [0.311, 8.319, 16.855], [4.888, 0.96, 18.707], [4.647, 9.689, 22.682], [0.101, 0.223, 17.746], [9.906, 7.292, 20.657], [2.901, 3.297, 22.257], [6.4, 3.3, 22.252], [8.148, 2.004, 22.628], [1.475, 10.062, 16.378], [9.899, 3.298, 22.255], [9.902, 10.018, 20.861], [5.581, 4.292, 17.758], [4.565, 9.292, 13.947], [10.287, 6.859, 15.65], [4.652, 2.002, 22.633], [4.926, 0.233, 15.698], [6.471, 7.133, 18.521], [1.151, 0.632, 21.155], [0.943, 3.024, 16.058], [2.671, 6.673, 16.679], [1.15, 7.243, 22.615], [9.863, 9.124, 18.772], [1.151, 4.441, 22.673], [9.846, 4.758, 18.561], [2.007, 4.304, 14.98], [6.416, 8.876, 14.414], [6.401, 4.765, 20.851], [8.153, 7.249, 22.61], [6.396, 2.044, 20.672], [2.902, 4.762, 20.859], [2.536, 7.368, 18.548], [8.151, 5.882, 21.137], [10.145, 5.179, 16.642], [4.652, 4.446, 22.673], [8.077, 5.874, 19.032], [2.9, 8.54, 22.247], [8.3, 8.155, 17.91], [7.518, 8.765, 16.07], [1.146, 1.998, 22.63], [4.552, 6.66, 18.974], [8.162, 0.032, 15.778], [6.693, 4.824, 13.393], [6.403, 7.295, 20.658], [1.125, 6.585, 14.249], [7.021, 1.806, 17.185], [0.132, 10.078, 14.639], [4.762, 4.721, 15.25], [0.279, 3.049, 18.061], [4.654, 7.248, 22.61], [4.422, 7.35, 14.14], [6.29, 2.708, 18.671], [2.9, 10.016, 20.863], [1.079, 5.896, 19.017], [1.239, 8.739, 19.236], [4.651, 5.881, 21.138], [9.082, 1.686, 17.792], [6.609, 1.264, 15.401], [9.162, 4.624, 13.578], [8.405, 0.238, 19.081], [6.252, 6.55, 16.55], [9.217, 1.093, 14.503], [4.942, 3.952, 13.284], [8.511, 7.364, 15.019], [2.555, 9.392, 14.49], [6.482, 6.898, 13.912], [2.029, 1.422, 16.191], [4.639, 9.571, 12.0], [3.148, 9.397, 17.451], [0.689, 4.69, 13.381], [7.599, 2.374, 14.148], [5.932, 8.984, 17.586], [4.706, 10.262, 17.415], [1.233, 9.672, 13.344], [7.978, 5.31, 11.931]]}, "run_times": ["melt and quench of 2 cells with the learned potential PET-MAD, 64 runs (162 atoms): 1,965 to 5,062 s each on 4 vCPUs (AMD EPYC, Intel Xeon).", "r²SCAN relaxation, 128 runs (162 atoms): 95 to 1,274 s each on 16 vCPUs (AMD EPYC, Intel Xeon).", "HSE06 single point, 3 runs (162 atoms): 422 to 584 s each on 16 vCPUs (AMD EPYC)."]}